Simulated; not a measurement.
{"formula": "Hf3IrZn2", "space_group": "P-3m1", "property": "relaxed structure and formation energy", "method": {"name": "r²SCAN", "program": "dft", "known_error": "On alloys and other crystals with few anions or none in our tests, it missed measured formation enthalpies by 0.05 eV per atom and volumes by 1.5% on average. Its competing phases and elements may have used any of our builds. Put on one zero, their energies agreed within 0.13 meV per atom in nine of ten, but about one magnetic run in fifty ended in another state."}, "notes": ["A learned potential took the relaxation's first steps, and DFT finished it. No distortion of lower symmetry was looked for, except any that an order of spins or orbitals brings, so the crystal may be unstable against one.", "The values with spin–orbit coupling rest on a further run, with no atom moved. All the others leave it out.", "The hull is built from a list of measured and predicted phases of these elements, in the same method. Most of those were relaxed by a learned potential and then loosely by DFT, which in a few left the potential's cell as it was.", "In our tests the cohesive energies of 22 transition metals missed by 0.4 eV per atom on average, and a compound carries its elements' errors in proportion.", "The states at the Fermi level are averaged over about 0.1 eV.", "A label such as Hf1 counts that element's sites, in the structure's order.", "The formation energy is relative to hcp Hf, fcc Ir and hcp Zn.", "Our list of phases has no other structure of this formula, so none was compared."], "values": {"formation_energy_eV_per_atom": -0.464, "energy_above_hull_meV_per_atom": 86, "cohesive_energy_eV_per_atom": 5.32, "band_gap_eV": 0.0, "states_at_fermi_level_per_eV_per_atom": 0.59, "unenhanced_sommerfeld_coefficient_mJ_per_K2_per_mol_of_atoms": 1.4, "density_g_per_cm3": 13.52, "volume_Å3_per_atom": 17.57, "magnetic_order": "none", "formation_energy_with_spin_orbit_eV_per_atom": -0.472, "band_gap_with_spin_orbit_eV": 0.0, "states_at_fermi_level_with_spin_orbit_per_eV_per_atom": 0.58, "dimensions_of_bonding": 3, "is_polar": false, "nearest_neighbours_Å": {"Hf–Zn": 2.82, "Hf–Ir": 2.83}, "neighbours": {"Hf1": "2 Ir at 2.83 Å, 6 Zn at 2.83 Å and 6 Hf at 3.27 Å", "Hf2": "5 Zn (1 at 2.82, 3 at 2.84 and 1 at 2.85 Å), 3 Ir at 2.84 Å and 6 Hf (3 at 3.27 and 3 at 3.28 Å)", "Ir": "8 Hf (2 at 2.83 and 6 at 2.84 Å) and 6 Zn at 3.28 Å", "Zn": "8 Hf at 2.82 to 2.85 Å, 3 Zn at 3.26 Å and 3 Ir at 3.28 Å"}, "lowest_mixture_of_other_formulas": [{"formula": "Hf2Ir", "space_group": "Pnma", "share_of_atoms": 0.5, "formation_energy_eV_per_atom": -0.812, "structure_is_from": "OQMD"}, {"formula": "HfZn2", "space_group": "Fd-3m", "share_of_atoms": 0.5, "formation_energy_eV_per_atom": -0.288, "structure_is_from": "the Materials Project"}], "energy_above_that_mixture_meV_per_atom": 86}, "structure": {"cell": {"a": 4.635, "c": 5.666}, "sites": [["Hf", "1a", 0, 0, 0], ["Hf", "2d", "1/3", "2/3", 0.333], ["Ir", "1b", 0, 0, 0.5], ["Zn", "2d", "1/3", "2/3", 0.8357]], "relaxed_in": "r²SCAN", "before_relaxation": {"source": "a calculated one from the Alexandria database", "space_group": "P-3m1", "cell": {"a": 4.658, "c": 5.709}, "sites": [["Hf", "1a", 0, 0, 0], ["Hf", "2d", "1/3", "2/3", 0.3358], ["Ir", "1b", 0, 0, 0.5], ["Zn", "2d", "1/3", "2/3", 0.8375]]}}, "notes_on_the_results": {"notes": ["No lower state came from starting with parallel or opposed spins."]}, "run_times": {"relaxation_and_ground_state": ["The learned potential PET-MAD, first guess at the structure, which DFT may not use (6 atoms): 14 s on 4 vCPUs (Intel Xeon).", "r²SCAN single point, 9 runs: from 8 s (6 atoms, 448 k-points, light settings) to 26 s (12 atoms, 243 k-points, spin-polarised, light settings) on 4 vCPUs (AMD EPYC), summing to 2.0 min.", "r²SCAN single point, 2 runs (12 atoms, spin-polarised, light settings): 16 s (224 k-points) and 22 s (256 k-points) on 16 vCPUs (AMD EPYC).", "r²SCAN relaxation (6 atoms, 448 k-points, 5 steps): 16 s on 4 vCPUs (AMD EPYC).", "r²SCAN single point with band energies (6 atoms, 525 k-points, bands at 231 k-points): 20 s on 4 vCPUs (AMD EPYC).", "r²SCAN single point with density of states (6 atoms, 240 k-points, 1,920-point k-mesh for the density of states): 12 s on 4 vCPUs (AMD EPYC).", "r²SCAN+SOC single point with density of states (6 atoms, 240 k-points, 1,920-point k-mesh for the density of states): 20 s on 16 vCPUs (AMD EPYC).", "Together these used 28 vCPU-minutes."]}}